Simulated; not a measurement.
{"fragment": "Ru(C2H5)Cp(CO)2", "formula": "RuC9H10O2", "covered_by": "O*, 10 in the cell, or 5.9 a nm²", "abbreviations": {"Cp": "cyclopentadienyl, C5H5"}, "face": "Ru(10-15)", "about": "Part of a network of reactions for the thermal atomic layer deposition of Ru on itself. The slab was cut from the crystal at rev-vdW-DF2's lattice (a = 2.711, c = 4.276 Å), and is 7.2 Å thick, with its lowest 50% of atoms held. It has narrow (0001) terraces, between steps of both close-packed sorts. In rev-vdW-DF2's tests of this slab with Cl, CO and an adatom, a finer k-mesh than the energies' moved an energy of adsorption by up to 0.01 eV (0.6%), a wider cell (where the site was the same) by 0.01 eV (0.6%), and more held layers by 0.13 eV (7.0%), where the percentages are of those energies' mean size.", "method": "Plane-wave PAW DFT in our DFT code. rev-vdW-DF2 made the structures and vibrations, from starts that learned potentials proposed, and r²SCAN+rVV10, optB88-vdW and RPBE are single points on those structures. optB88-vdW is close kin to rev-vdW-DF2, so their agreement shows little. RPBE has no dispersion, so it binds large fragments too weakly, to the slab and to each other. A star marks what is adsorbed. Energies are electronic, with no zero-point energy unless they say so. PET-MAD ran with D3 dispersion. The slab is Ru100, with its lowest 50 atoms held, in a cell of 1.69 nm² by 27.5 Å, with a dipole correction. Its k-mesh is 2×2 shifted for structures and 2×2 shifted for energies, which are extrapolated from a Gaussian smearing of 0.2 eV. Each energy had a search for lower electronic states. rev-vdW-DF2's also tested for a magnet, and the other methods have spin only where it found one. In a bond or a structure the slab's atoms are marked (s) and the layer's (l), and z is from the slab's highest atom under the layer alone. Atoms count as bonded within 1.22 times the sum of their covalent radii plus 0.1 Å, and hollows of different stacking aren't told apart. Wavenumbers are with the slab held still, so by the reduced mass the stretch of a bond to one of its atoms is too low, by up to about half where that atom is much the lighter. The layer is held still too, so the stretch of a heavy atom's bond to one of its light atoms can be several times too low. The layer's copies are spectators, and whatever the equation names is added to them. Every structure has that same count, which stay whole on the slab but are arranged anew, and its energy is taken against the layer alone, as its own search arranged it, which needn't be the lowest way. What is added can squeeze the spectators into the rest of a small cell, which can cost more than on a wide face at this coverage. Only a metal atom that is added, bare or in a complex, may bond to spectators, and not if one of its ligands is their like. Any other bond to one counts as another species, and so as another step. Whether such a layer would form, or last at a process's temperature, isn't tested here.", "the_layer_alone_in_rev-vdW-DF2": {"copies_by_their_bonds": {"O to 3 Ru": 8, "O to 2 Ru": 2}}, "known_errors": ["Against 9 binding energies of H, O and small molecules on Ru, Rh and Ir, derived from measurements, the mean absolute error was 0.33 eV (29% of the mean size) in rev-vdW-DF2, 0.49 (43%) in r²SCAN+rVV10, 0.33 (29%) in optB88-vdW and 0.29 (25%) in RPBE. In rev-vdW-DF2, all of them were too strong. RPBE's error is mostly that of NH₃ and two alkanes, which it binds too weakly or not at all. In rev-vdW-DF2, 7 differences between them of over 0.2 eV (0.61 on average) were 25% off, and 100% had the right sign. So rev-vdW-DF2 missed our pass mark (0.2 eV and 25%, with differences under 50% off and 85% right in sign). Trends between faces are barely tested. No measured case had a halogen, a precursor or a large ligand, or was on Mo or a compound.", "In all 26 whole reactions that were checked against tabulated enthalpies (of metal halides, carbonyls and RuO₄), all four methods put the way from the gaseous precursor to the film too far uphill, by a mean 1.6 to 1.9 eV a molecule (47% to 57% of the mean size). Their spread doesn't show this error, and how it's shared among the steps is unknown.", "That check is of clean faces. Among spectators only two values were checked, water's binding among O on Ru and CO's barrier to burning among O on Rh (with 0.44 of a layer, against the measured 0.5), and the mean absolute error was 0.18 eV (20% of the mean size) in rev-vdW-DF2, 0.33 (37%) in r²SCAN+rVV10, 0.18 (21%) in optB88-vdW and 0.27 (30%) in RPBE. These are too few for a pass.", "A lower arrangement may exist. A fragment that is no step's reactant has seldom had such a start.", "Of 161 random states and tops on covered faces, a search twice as long from another seed found one lower by over 0.1 eV for 29 (18%), by 1.12 eV at most, and only a higher one for 25. It found one for 1 of the 2 that had none.", "In 14 random cases with no spin in the narrower cells, VASP's r²SCAN+rVV10 gave the saddles' heights over their two ends within 0.008 eV of this program's on average (1.0% of their mean size), and 0.04 eV at worst."], "search": "The learned potential PET-MAD relaxed 56 starts, and then 32 changes to the lowest. The starts brought the free molecule down onto the layer or into a hole in it, or took its poses from the clean face, so a lower form may lie behind a barrier. Another learned potential relaxed the lowest again. DFT relaxed 7 of the proposed structures. The given state is from one that was taken from the path of a step.", "reaction": "Ru(C2H5)Cp(CO)2(g) → Ru(C2H5)Cp(CO)2*", "its_energy_eV": {"covered": {"rev-vdW-DF2": -2.63, "r²SCAN+rVV10": -2.99, "optB88-vdW": -2.51, "RPBE": 0.27, "range": "3.26 eV, 155% of their mean size (0.48 eV without RPBE)", "signs": "differ, but only by RPBE's"}}, "entrance": "PET-MAD pressed the molecule through the layer onto the slab and lifted it off in several ways, and DFT relaxed only the highest point of the lowest one or two, with the height of its centre held and springs that keep its bonds from stretching far, which can raise it. A point whose layer then moved by over 0.8 Å is passed over, so the easiest way in may be lower. It lay 3.2 Å from the slab, and at -0.33 eV against the free molecule in rev-vdW-DF2. So no clear barrier over the gas was seen, but the potential may hide one further in.", "in_rev-vdW-DF2": {"bonded": "Ru to 5 Ru; C to 1 Ru (×3); C to 2 Ru (×2); O to 1 Ru (×2)", "bonded_on_the_clean_face": "Ru to 4 Ru; C to 1 Ru (×4); O to 1 Ru (×2); C to 3 Ru", "bonds_to_the_slab_Å": {"Ru1–Ru(s)": [2.7, 2.72, 2.74, 2.78, 2.79], "C9–Ru(s)": [2.31], "C11–Ru(s)": [2.22], "C13–Ru(s)": [2.23], "C19–Ru(s)": [2.1, 2.32], "O20–Ru(s)": [2.18], "C21–Ru(s)": [2.25, 2.33], "O22–Ru(s)": [2.19]}, "own_bonds_Å": {"Ru1–C2": 2.26, "C2–C5": 1.52, "C9–C11": 1.42, "C11–C13": 1.47, "Ru1–C15": 2.3, "C13–C15": 1.47, "Ru1–C17": 2.19, "C9–C17": 1.47, "C15–C17": 1.45, "Ru1–C19": 1.98, "C19–O20": 1.24, "Ru1–C21": 1.94, "C21–O22": 1.23}, "bader_charge_e": -0.81, "bader_charges_e": {"Ru1": 0.52, "C2": -0.13, "C5": 0.03, "C9": -0.11, "C11": -0.12, "C13": -0.12, "C15": -0.13, "C17": -0.09, "C19": 0.48, "O20": -1.08, "C21": 0.53, "O22": -1.07}, "work_function_eV": {"the_layer_alone": 5.87, "with_it": 5.43}, "wavenumbers_cm-1": "65 100 110 123 129 145 153 164 172 202 228 260 270 294 304 317 326 334 355 382 400 413 430 472 516 595 598 700 766 773 804 817 840 897 917 938 946 952 968 999 1013 1042 1059 1159 1230 1237 1269 1304 1338 1355 1396 1422 1443 1449 1482 1540 2923 2971 2983 3016 3052 3068 3106 3117 3123 3143", "to_the_nearest_spectators_Å": ["H12–O(l) 2.21", "H4–O(l) 2.38", "H10–O(l) 2.69"]}, "run_times": ["a search for a fragment's layers with the learned potential PET-MAD (140 atoms): 4,876 s on 16 vCPUs (AMD EPYC).", "anneals by molecular dynamics, and relaxations with a learned potential, and not DFT (110 atoms): 48 s on one shared H100.", "relaxations with a learned potential, and not DFT, 2 runs (110 to 132 atoms): 1 to 4 s each on one shared H100.", "rev-vdW-DF2 relaxation of a slab in our DFT code, 12 runs (110 to 132 atoms): 116 to 4,090 s each on 16 vCPUs (AMD EPYC, Intel Xeon).", "rev-vdW-DF2 single point on a slab in our DFT code, with a search for lower electronic states, 7 runs (110 to 132 atoms): 52 to 1,375 s each on 16 vCPUs (AMD EPYC, Intel Xeon).", "a search for a fragment's poses with the learned potential PET-MAD (122 atoms): 2,779 s on 16 vCPUs (AMD EPYC).", "a search for a fragment's poses among spectators with the learned potential PET-MAD, 2 runs (132 atoms): 1,306 to 1,595 s each on 16 vCPUs (AMD EPYC).", "r²SCAN+rVV10 single point on a slab in our DFT code, with a search for lower electronic states, 4 runs (110 to 132 atoms): 303 to 706 s each on 16 vCPUs (AMD EPYC, Intel Xeon).", "optB88-vdW single point on a slab in our DFT code, with a search for lower electronic states, 4 runs (110 to 132 atoms): 102 to 303 s each on 16 vCPUs (AMD EPYC, Intel Xeon).", "RPBE single point on a slab in our DFT code, with a search for lower electronic states, 4 runs (110 to 132 atoms): 84 to 164 s each on 16 vCPUs (AMD EPYC, Intel Xeon).", "rev-vdW-DF2 force constants of an adsorbate by finite differences in our DFT code, 4 runs (132 atoms): 1,343 to 2,231 s each on 16 vCPUs (AMD EPYC, Intel Xeon).", "rev-vdW-DF2 relaxation with a molecule's height held in our DFT code, with the learned potential PET-MAD choosing the steps, 2 runs (132 atoms): 491 to 542 s each on 16 vCPUs (AMD EPYC)."]}